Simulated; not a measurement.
{"formula": "C22H30N12NiO8", "space_group": "P-1", "property": "orbital make-up of the electronic states", "method": {"name": "r²SCAN+rVV10, with Löwdin's projections of the states", "program": "our DFT code", "known_error": "In our tests on 61 crystals, our DFT code and VASP agreed within 0.05 eV on a centre and 1 point on a share nine times in ten, but another choice of orbitals often changes a share by 10 to 60% of itself, and typically moves a centre by 0.1 eV, or by 0.3 for an early metal's d and 0.7 for a metal's p."}, "notes": ["Our DFT code projects the states on free atoms' orbitals, made orthogonal by Löwdin's method, and our own script averages over energy, so counts and shares are approximate.", "A shell's centre is the mean energy of the middle 80% of its filled states, over all its element's atoms, and its marks are the means around their 10% and 90% points. Its count includes its share of the bonds, so a formally empty shell has one too.", "Energies are from the valence-band top, and states are counted down to −12 eV. A shell may have gaps between its marks, so its centre is a mean and needn't be a level. Weight in a distant band can pull a mark far out, and the centre too.", "The shares of the highest filled and the lowest empty state are means over any states that are degenerate with them. Those within 0.3 eV can differ, since a flatter band nearby can outweigh that state.", "The rest of the states lies in shells that aren't named, such as most elements' outer s, or in no orbital, as between the atoms. Most metals' empty p shells aren't projected on, so their neighbours' counts and shares take in part of that weight.", "The remaining notes are on the crystal's structure and ground state.", "Without a U, the gap in r²SCAN+rVV10 of a compound with moments on an open d shell can be several times too narrow.", "r²SCAN+rVV10 can choose the wrong magnetic order, or give one to a crystal that really has none."], "caution": "Some of these results are doubtful; see the notes after them.", "values": {"filled_shells": {"Ni 3d": {"electrons_per_atom": 8.3, "centre_eV": -1.7, "lower_mark_eV": -4.7, "upper_mark_eV": -0.6}, "C 2p": {"electrons_per_atom": 2.6, "centre_eV": -6.05, "lower_mark_eV": -10.2, "upper_mark_eV": -2.3}, "O 2p": {"electrons_per_atom": 4.8, "centre_eV": -4.73, "lower_mark_eV": -8.6, "upper_mark_eV": -2.2}, "N 2p": {"electrons_per_atom": 3.1, "centre_eV": -4.99, "lower_mark_eV": -9.4, "upper_mark_eV": -1.9}, "H 1s": {"electrons_per_atom": 0.6, "centre_eV": -6.65, "lower_mark_eV": -9.8, "upper_mark_eV": -4.0}}, "shares_within_0.3_eV_of_the_valence_band_top_percent": {"Ni 3d": 40, "N 2p": 35, "C 2p": 6, "H 1s": 2, "O 2p": 1, "the rest": 16}, "shares_within_0.3_eV_of_the_conduction_band_bottom_percent": {"N 2p": 41, "C 2p": 39, "O 2p": 14, "Ni 3d": 1, "H 1s": 1, "the rest": 4}, "shares_of_the_highest_filled_state_percent": {"Ni 3d": 40, "N 2p": 35, "C 2p": 6, "H 1s": 2, "O 2p": 1, "the rest": 16}, "shares_of_the_lowest_empty_state_percent": {"N 2p": 42, "C 2p": 35, "O 2p": 17, "H 1s": 2, "the rest": 4}, "other_spins_edge_below_the_valence_band_top_eV": 0.56, "other_spins_edge_above_the_conduction_band_bottom_eV": 0.02, "top_and_bottom_have_opposite_spins": false}, "structure": {"cell": {"a": 8.365, "b": 8.449, "c": 11.211, "alpha": 83.13, "beta": 69.85, "gamma": 60.99}, "sites": [["Ni", "1a", 0, 0, 0], ["C", "2i", 0.1635, 0.6013, 0.9684], ["C", "2i", 0.1766, 0.7476, 0.4698], ["C", "2i", 0.1687, 0.3406, 0.6472], ["C", "2i", 0.233, 0.6806, 0.1266], ["C", "2i", 0.2518, 0.4198, 0.9933], ["C", "2i", 0.2833, 0.8282, 0.6216], ["C", "2i", 0.3286, 0.5015, 0.1551], ["C", "2i", 0.3356, 0.3686, 0.0884], ["C", "2i", 0.3931, 0.1974, 0.4337], ["C", "2i", 0.4179, 0.8508, 0.6529], ["C", "2i", 0.5055, 0.7012, 0.4175], ["O", "2i", 0.2086, 0.0571, 0.0151], ["O", "2i", 0.268, 0.1751, 0.4152], ["O", "2i", 0.3832, 0.961, 0.1923], ["O", "2i", 0.4512, 0.3643, 0.6886], ["N", "2i", 0.1199, 0.8837, 0.7205], ["N", "2i", 0.1515, 0.7301, 0.0351], ["N", "2i", 0.1585, 0.9374, 0.8113], ["N", "2i", 0.3244, 0.7566, 0.5051], ["N", "2i", 0.3334, 0.9204, 0.7744], ["N", "2i", 0.3591, 0.2779, 0.549], ["H", "2i", 0.0512, 0.7799, 0.5547], ["H", "2i", 0.0795, 0.3162, 0.6088], ["H", "2i", 0.0983, 0.6472, 0.8941], ["H", "2i", 0.1044, 0.4846, 0.6715], ["H", "2i", 0.1354, 0.8453, 0.3985], ["H", "2i", 0.1825, 0.2657, 0.7325], ["H", "2i", 0.2193, 0.7897, 0.178], ["H", "2i", 0.2323, 0.6118, 0.4307], ["H", "2i", 0.2653, 0.0184, 0.084], ["H", "2i", 0.2534, 0.3208, 0.9396], ["H", "2i", 0.3134, 0.0097, 0.934], ["H", "2i", 0.3379, 0.0404, 0.2665], ["H", "2i", 0.3979, 0.468, 0.2269], ["H", "2i", 0.4058, 0.2278, 0.11], ["H", "2i", 0.4491, 0.8385, 0.2182]], "relaxed_in": "r²SCAN+rVV10", "starting_structure": "a measured one from the Crystallography Open Database"}, "ground_state": {"method": "r²SCAN+rVV10", "program": "our DFT code", "energy_above_hull_meV_per_atom": 186, "magnetic_order": "ferromagnetic", "kind_of_order_is_decided_in_this_method": false}, "notes_on_the_results": {"notes": ["What a shell has below the lowest energy that is counted, as in the 2s bands of N, O and F, is left out, so its count can be short. That limit may run through a band here, so the marks and centres of C 2p may depend on it.", "The remaining notes are on the crystal's structure and ground state.", "The magnetic order is undecided, since the lowest states are too close to rank with confidence. The spins lie 8.4 Å or more apart and hardly couple, so they would be paramagnetic at all but the lowest temperatures."]}, "run_times": {"this_property": ["Our DFT code, r²SCAN+rVV10 single point with density of states, with its SCF unconverged (73 atoms, 48 k-points, 384-point k-mesh for the density of states, spin-polarised): 12 min on 16 vCPUs (Intel Xeon).", "Our DFT code, r²SCAN+rVV10 single point with density of states (73 atoms, 48 k-points, 384-point k-mesh for the density of states, spin-polarised): 11 min on 32 vCPUs (Intel Xeon).", "Together these used 9.4 vCPU-hours."]}}